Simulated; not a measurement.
{"formula": "Hg3USe2F6", "space_group": "C2/m", "property": "magnetic ground state among collinear orders", "method": {"name": "r²SCAN+rVV10", "program": "dft", "known_error": "On compounds of Ce, Yb and the actinides in our tests, it told rightly whether a magnet has a net moment or is an antiferromagnet in 29 of 41, and gave moments to 30 of 43 that have no magnetic order. Its competing phases and elements may have used any of our builds. Put on one zero, their energies agreed within 0.13 meV per atom in nine of ten, but about one magnetic run in fifty ended in another state."}, "notes": ["The moments are spins alone, and a site's is that within a sphere whose radius is about 0.4 of its atom's shortest bond.", "A label such as Hg1 counts that element's sites, in the structure's order.", "The values with spin–orbit coupling rest on a further run, with no atom moved and the spins started along c. All the others leave it out. A small change in an actinide's spin doesn't show that the coupling matters little.", "A partly filled 5f shell has several states in r²SCAN, and a calculation can end in one that is up to 0.1 eV per atom above the lowest, with another gap and another ranking of the magnetic orders.", "The moments on uranium are the spins alone, without the orbital moment, which opposes the spin and is usually as large or larger. The real moments on uranium, and their order, may be quite different, or they may vanish.", "r²SCAN puts the filled 5f levels of uranium too high and the empty ones too low, so the real gap may be much wider than r²SCAN's, as it was by 1.5 to 2 eV in our tests of three dioxides."], "caution": "Some of these results are doubtful; see the notes after them.", "values": {"magnetic_order": "antiferromagnetic", "kind_of_order_is_decided_in_this_method": true, "net_moment_μB_per_formula_unit": 0.0, "site_moments_μB": {"Hg1": [0.2, -0.2], "U": [0.87, -0.87], "Se": [0.14, -0.14]}, "with_spin_orbit": {"sizes_of_spin_moments_μB": {"Hg": {"from": 0.0, "to": 0.2}, "U": 0.8}}, "without_it_on_the_same_k_points": {"sizes_of_spin_moments_μB": {"Hg": {"from": 0.0, "to": 0.2}, "U": 0.87}}}, "structure": {"cell": {"a": 15.181, "b": 7.479, "c": 4.475, "beta": 106.13}, "sites": [["Hg", "2a", 0, 0, 0], ["Hg", "4f", 0.25, 0.25, 0.5], ["U", "2d", 0, 0.5, 0.5], ["Se", "4i", 0.194, 0, 0.1301], ["F", "4i", 0.4168, 0, 0.8056], ["F", "8j", 0.0865, 0.2919, 0.7053]], "relaxed_in": "r²SCAN+rVV10", "starting_structure": "a calculated one from the Alexandria database"}, "ground_state": {"method": "r²SCAN+rVV10", "program": "dft", "energy_above_hull_meV_per_atom": 39}, "notes_on_the_results": {"notes": ["By their coarse meshes of k-points, the list's energies can be several meV off.", "Spins are opposed in all of the U–U pairs at 4.47 Å. The spins form alternating (1 1 −1) layers, 3.8 Å apart.", "This is the lowest state found from 11 collinear starts. The list's distances and energies, per U, are from rougher runs with fewer k-points, on the structure relaxed from parallel spins. With the two compared states relaxed and with the full k-points, this state lies 14.3 meV per U below the state whose large U spins are parallel. The list leaves out further states, from +37 up.", "The ground state's band edges weren't searched for again with spin–orbit coupling, so its gap with that may be too wide."]}}